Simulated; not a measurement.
{"formula": "Na3Si17", "space_group": "Fd-3m", "property": "sound speeds, the Debye temperature, and rough estimates of the thermal conductivity", "method": {"name": "Christoffel's equation for sound, starting from the crystal as relaxed in revPBE+D3", "program": "dft", "run_in": "revPBE+D3", "by_quantity": ["Debye temperature, longitudinal speed of sound, transverse speed of sound: revPBE+D3, from the elastic constants"], "in_general": "The elastic constants, from strained cells in the ground state's own method, give the speeds and the Debye temperature. Cahill's model gives the conductivity of a glass, and Slack's formula a rough one for the crystal, with no scattering calculated and the anharmonicity guessed from Poisson's ratio. In our test on 51 measured crystals, with r²SCAN's elastic constants, Slack's was typically off by a factor of 2.6, either way. The ground state's own program gives the stresses. Our own scripts fit the elastic constants to them, and apply the published formulas."}, "caution": "Some of these results are doubtful; see the notes after them.", "values": {"longitudinal_sound_speed_of_a_polycrystal_in_km/s": 7.88, "shear_sound_speed_of_a_polycrystal_in_km/s": 4.43, "Debye_mean_of_the_sound_speeds_in_km/s": 4.93, "highest_sound_speed_in_any_direction_in_km/s": 7.88, "lowest_sound_speed_in_any_direction_in_km/s": 4.42, "acoustic_impedance_of_a_polycrystal_in_MRayl": 18.5, "Debye_temperature_from_the_elastic_constants_in_K": 547, "least_lattice_thermal_conductivity_at_300_K_by_Cahill's_model_in_W/(m_K)": 1.06, "lattice_thermal_conductivity_at_300_K_by_Slack's_formula_in_W/(m_K)": null}, "structure": {"origin_choice": 2, "cell": {"a": 14.56}, "sites": [["Na", "8a", 0.125, 0.125, 0.125], ["Na", "16d", 0.5, 0.5, 0.5], ["Si", "8b", 0.375, 0.375, 0.375], ["Si", "32e", 0.2819, 0.2819, 0.2819], ["Si", "96g", 0.0674, 0.0674, 0.8715]], "relaxed_in": "revPBE+D3", "starting_structure": "a measured one from the Crystallography Open Database"}, "notes_on_the_results": {"notes": ["Sound, from the elastic constants by the DFT code's revPBE+D3: in a polycrystal 7.88 km/s lengthwise and 4.43 in shear, from a bulk modulus of 84.7 GPa, a shear modulus of 46.1 GPa and a density of 2.35 g/cm³. Its acoustic impedance is 18.5 MRayl.", "The three waves' speeds in km/s are 7.88, 4.43 and 4.43 along a. Over all directions they range from 4.42 to 7.88.", "Debye temperature: 547 K, from a mean speed of 4.93 km/s, which is over the single crystal's directions and weights the slowest waves most.", "Cahill's model gives 1.06 W/(m K) at 300 K for the conductivity that its lattice would have as a glass, which is roughly the least that it could have.", "In revPBE+D3 it is a metal, whose electrons carry and scatter heat, so Slack's estimate is left out.", "A strain moves atoms by up to 0.07 Å, so a constant may depend on the strain's size."]}, "run_times": {"this_calculation": ["revPBE+D3 relaxation in a fixed cell for the elastic constants, 3 runs (40 atoms, 7×7×7 k-mesh): from 9 s (2 steps) to 1.9 min (8 steps) on 16 vCPUs (AMD EPYC), summing to 3.6 min.", "revPBE+D3 single point for the elastic constants (40 atoms, 7×7×7 k-mesh): 6 s on 16 vCPUs (AMD EPYC).", "Together these used 59 vCPU-minutes."]}}